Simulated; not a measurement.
{"formula": "Ca(BH4)2", "space_group": "I-42d", "property": "band gap under pressure", "method": {"name": "r²SCAN, from cells of slightly less and more volume with the shape and atoms relaxed, at 0 K", "program": "dft", "known_error": "In our tests of r²SCAN on nine mostly stiff crystals without moments, the gap's dE/d ln V was on average 1.0 eV from the measured one and its dE/dP 7 meV per GPa, though a soft crystal's error per GPa can be many times that."}, "notes": ["The remaining notes are on the crystal's structure and ground state.", "The gap in r²SCAN is typically 20 to 30% too narrow, by our tests."], "caution": "Some of these results are doubtful; see the notes after them.", "values": {"gap_slope_with_pressure_meV_per_GPa": -215, "gap_slope_with_log_volume_eV": 2.67, "least_direct_gap_slope_with_log_volume_eV": 2.67, "hydrostatic_bulk_modulus_GPa": 12.4}, "structure": {"cell": {"a": 5.861, "c": 12.893}, "sites": [["Ca", "4a", 0, 0, 0], ["B", "8c", 0, 0, 0.2245], ["H", "16e", 0.1014, 0.1383, 0.8287], ["H", "16e", 0.1096, 0.1264, 0.28]], "relaxed_in": "r²SCAN", "starting_structure": "a calculated one from the Materials Project"}, "ground_state": {"method": "r²SCAN", "program": "dft", "energy_above_hull_meV_per_atom": 27, "band_gap_eV": 5.64, "magnetic_order": "none"}, "notes_on_the_results": {"notes": ["With 2% less and more volume (steps of 0.02 in ln V), and the shape and atoms relaxed, the pressure changes by +0.26 and −0.23 GPa, which is a bulk modulus of 12.4 GPa. Each 1% of volume changes a by 0.26% and c by 0.48%.", "The r²SCAN gap changes by −55 meV when squeezed and by +52 meV when stretched, so dE/d ln V is 2.67 eV and dE/dP is −215.4 meV per GPa.", "The gap stays direct, so the least direct gap has nearly the same slope.", "A small strain leads to a lower energy, so the structure may be unstable, and these results are for it with its symmetry kept.", "The remaining notes are on the crystal's structure and ground state.", "The crystal lies 27 meV per atom above another structure of this formula, one from the Materials Project in space group Fddd."]}, "run_times": {"this_property": ["r²SCAN relaxation in a fixed cell, 7 runs (22 atoms, 200 k-points): from 4 s (1 step) to 18 s (5 steps) on 16 vCPUs, summing to 85 s.", "r²SCAN single point with band energies, 3 runs (22 atoms, 75 k-points, bands at 31 k-points): 19 to 20 s each on 4 vCPUs (Intel Xeon), summing to 59 s.", "Together these used 27 vCPU-minutes."]}}